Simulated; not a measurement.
{"formula": "Sr2ZnGe2", "space_group": "C2/m", "property": "optical response and colour of a metal", "method": {"name": "r²SCAN", "program": "dft", "known_error": "In our tests on 21 metals, its reflectance near 633 nm missed the measured one by 4 percentage points in the median, but by 19 to 28 in copper, TiN and AuAl₂, and in an earlier test by 38 in VN."}, "notes": ["The spectrum is that of independent particles, without local fields or spin–orbit coupling. The free electrons' damping isn't calculated, but taken as 0.1 eV. The transitions between bands are smeared by 0.1 eV, and their lifetimes, which would smooth peaks and dips, are left out.", "A reflectance is a flat surface's at normal incidence, and the colour is that of its mirror reflection in daylight. They and ε are means over polarisations. The film is free-standing and has that mean ε, and the sunlight is AM1.5G. The sphere is far smaller than the wavelength, and a value for a range is a mean over photon energy."], "structure": {"cell": {"a": 11.022, "b": 4.725, "c": 11.101, "beta": 119.38}, "sites": [["Sr", "4i", 0.013, 0, 0.3312], ["Sr", "4i", 0.1867, 0, 0.106], ["Zn", "4i", 0.2805, 0, 0.6467], ["Ge", "4i", 0.3616, 0, 0.448], ["Ge", "4i", 0.4889, 0, 0.1148]], "relaxed_in": "r²SCAN", "starting_structure": "a calculated one from the Alexandria database"}, "values": {"unscreened_plasma_energy_of_free_electrons_eV": null, "polarisation_of_plasmon_and_onset": "none, as they are those of the mean ε", "lowest_plasmon_eV": null, "interband_onset_eV": null, "reflectance_percent": {"450 nm": 56, "550 nm": 48, "633 nm": 47, "650 nm": 47}, "permittivity_at_633_nm": {"ε1": 13, "ε2": 18}, "interband_ε2": {"0.5 eV": 12, "0.75 eV": 11, "1 eV": 9.8, "1.25 eV": 10, "1.5 eV": 15, "2 eV": 18, "3 eV": 18, "5 eV": 5.3}, "colour_CIELAB": {"L*": 75, "a*": 0, "b*": -7, "C*": 7}, "sunlight_absorbed_by_an_opaque_piece_percent": 53, "daylight_through_a_10_nm_film_percent": 21, "width_of_hyperbolic_range_eV": 0.0, "absorption_of_a_small_sphere_in_water_um2_per_um3": {"400 to 700 nm": 9.8, "700 to 1350 nm": 3.1}, "mean_interband_ε2_from_800_to_2500_nm": 11}, "ground_state": {"method": "r²SCAN", "program": "dft", "energy_above_hull_meV_per_atom": 68, "magnetic_order": "none"}, "notes_on_the_results": {"notes": ["In this method it is a semimetal, whose few free carriers depend on how the Fermi level is smeared. Their plasma energy comes out about 1.2 eV (1.5 along b, 1.1 nearly perpendicular to the bc plane and 0.9 at 6° from c), which is too rough to count as a value, and the plasmon gets none either.", "Up to 8 eV, the mean ε₂ of the transitions between bands has a local peak of 26 at 2.6 eV. It is already over 1 at 0.3 eV, the lowest energy that is looked at, so no onset is given.", "At 633 nm, depending on the polarisation, the reflectance runs from 42 to 51%, a contrast of 9 points.", "The absorption of a small sphere of it in water has no strong, clear peak between 0.5 and 5 eV, but rises to 99 μm² per μm³ by 5 eV. The sphere's plasmon needs ε₁ near −3.5 and a small ε₂.", "From 2.63 eV to 3.45 eV, ε₁ is negative for one polarisation and positive for another. But to count as hyperbolic it has to be larger in size than ε₂ in both, and no such range is 0.05 eV wide. Within that stretch it comes nearest at 3.16 eV, where ε is −7.1 + 16i nearly perpendicular to the bc plane and 3.9 + 15i along b."]}, "run_times": {"this_property": ["r²SCAN single point with independent-particle optics (10 atoms, 288 k-points, 144-point k-mesh for the optics, 151 bands, k·p interpolation between the k-points): 43 s on 16 vCPUs (AMD EPYC)."]}}